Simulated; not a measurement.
{"formula": "Ca2Ni3RhGe4", "space_group": "P-4m2", "property": "optical response and colour of a metal", "method": {"name": "r²SCAN", "program": "dft", "known_error": "In our tests on 21 metals, its reflectance near 633 nm missed the measured one by 4 percentage points in the median, but by 19 to 28 in copper, TiN and AuAl₂, and in an earlier test by 38 in VN."}, "notes": ["The spectrum is that of independent particles, without local fields or spin–orbit coupling. The free electrons' damping isn't calculated, but taken as 0.1 eV. The transitions between bands are smeared by 0.1 eV, and their lifetimes, which would smooth peaks and dips, are left out.", "A reflectance is a flat surface's at normal incidence, and the colour is that of its mirror reflection in daylight. They and ε are means over polarisations. The film is free-standing and has that mean ε, and the sunlight is AM1.5G. The sphere is far smaller than the wavelength, and a value for a range is a mean over photon energy.", "The lowest plasmon is taken as the first energy at which ε₁ rises through zero with an ε₂ under 2, or under 5 if that zero is sharp. The strongest peak of energy loss can lie far higher. Over 8 eV ε₁ often grazes zero, so the plasmon can be many eV wide, and another zero could have counted. Its energy hasn't been tested against measurement."], "values": {"unscreened_plasma_energy_of_free_electrons_eV": 4.31, "least_unscreened_plasma_energy_over_polarisations_eV": 2.9, "polarisation_of_plasmon_and_onset": "across c", "lowest_plasmon_eV": 15.8, "interband_onset_eV": null, "reflectance_percent": {"450 nm": 47, "550 nm": 56, "633 nm": 61, "650 nm": 62}, "permittivity_at_633_nm": {"ε1": -7.6, "ε2": 14}, "interband_ε2": {"0.5 eV": 56, "0.75 eV": 57, "1 eV": 46, "1.25 eV": 33, "1.5 eV": 25, "2 eV": 13, "3 eV": 8.0, "5 eV": 7.3}, "plasmonic_quality_−ε1/ε2_at_633_nm": 0.56, "colour_CIELAB": {"L*": 79, "a*": 3, "b*": 9, "C*": 10}, "sunlight_absorbed_by_an_opaque_piece_percent": 37, "daylight_through_a_10_nm_film_percent": 36, "width_of_hyperbolic_range_eV": 0.0, "absorption_of_a_small_sphere_in_water_um2_per_um3": {"400 to 700 nm": 25, "700 to 1350 nm": 4.7}, "mean_interband_ε2_from_800_to_2500_nm": 43}, "structure": {"cell": {"a": 4.039, "c": 10.031}, "sites": [["Ca", "2g", 0, 0.5, 0.2568], ["Ni", "1a", 0, 0, 0], ["Ni", "2g", 0, 0.5, 0.627], ["Rh", "1b", 0.5, 0.5, 0], ["Ge", "1c", 0.5, 0.5, 0.5], ["Ge", "1d", 0, 0, 0.5], ["Ge", "2g", 0, 0.5, 0.8637]], "relaxed_in": "r²SCAN", "starting_structure": "a calculated one from the Alexandria database"}, "ground_state": {"method": "r²SCAN", "program": "dft", "energy_above_hull_meV_per_atom": 28, "magnetic_order": "none"}, "notes_on_the_results": {"notes": ["The free electrons' plasma energy is 4.31 eV (4.9 across c and 2.9 along c). The plasmon is given for light polarised across c, where the crystal conducts best. That polarisation's ε₁ first rises through zero at 3.35 eV, but with an ε₂ of 8.1 that is too damped to count as a plasmon. The lowest zero that is sharp, or has little loss, is the plasmon at 15.80 eV.", "Up to 8 eV, the mean ε₂ of the transitions between bands has a local peak of 6.6 at 7.1 eV. For light polarised across c, the ε₂ of the transitions between bands is already over 1 at 0.3 eV, the lowest energy that is looked at, so no onset is given. A clear window, in which it stays under 1 just above the plasmon, is looked for only where the plasmon lies under 5 eV.", "At 633 nm, depending on the polarisation, it reflects 59% across c and 65% along c, a contrast of 5 points by the unrounded values.", "The absorption of a small sphere of it in water has no strong, clear peak between 0.5 and 5 eV, but rises to 60 μm² per μm³ by 5 eV. The sphere's plasmon needs ε₁ near −3.5 and a small ε₂.", "From 6.09 eV to 7.06 eV, ε₁ is negative for one polarisation and positive for another, and that is the widest of several such stretches. But to count as hyperbolic it has to be larger in size than ε₂ in both, and no such range is 0.05 eV wide. Within that stretch it comes nearest at 6.40 eV, where ε is −0.36 + 5.5i across c and 0.65 + 4.7i along c."]}, "run_times": {"this_property": ["r²SCAN single point with independent-particle optics (10 atoms, 384 k-points, 192-point k-mesh for the optics, 156 bands, k·p interpolation between the k-points): 2.1 min on 4 vCPUs (AMD EPYC)."]}}